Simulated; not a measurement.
{"formula": "Ag2NiO2", "space_group": "C2/m", "property": "magnetic ground state among collinear orders", "method": {"name": "r²SCAN", "program": "dft", "known_error": "On oxides and halides that come out as metals without a U in our tests, it told rightly whether a magnet has a net moment or is an antiferromagnet in 25 of 44, and gave moments to 32 of 38 that have no magnetic order."}, "notes": ["The moments are spins alone, and a site's is that within a sphere whose radius is about 0.4 of its atom's shortest bond.", "A real form can lie above another if it is made at high pressure or temperature. DFT can also misrank two forms, as r²SCAN puts rutile above anatase, and hcp Co above bcc.", "Without a U, r²SCAN can turn an insulating oxide or halide with moments into a metal.", "r²SCAN can give a metal moments that are too large, or that the real one lacks, and can choose the wrong order."], "caution": "Some of these results are doubtful; see the notes after them.", "structure": {"cell": {"a": 4.991, "b": 2.917, "c": 8.213, "beta": 93.36}, "sites": [["Ag", "4i", 0.1886, 0, 0.6397], ["Ni", "2a", 0, 0, 0], ["O", "4i", 0.3316, 0, 0.1233]], "relaxed_in": "r²SCAN", "starting_structure": "a measured one from the Crystallography Open Database"}, "values": {"magnetic_order": "antiferromagnetic", "kind_of_order_is_decided_in_this_method": false, "net_moment_μB_per_formula_unit": 0.0, "site_moments_μB": {"Ni": [0.89, -0.89], "O": [0.07, -0.07]}, "list_of_orders_from_another_structure_or_filling": [{"order": "spins opposed in none of the Ni–Ni pairs at 2.91 Å and all at 8.27 Å", "energy_meV_per_magnetic_atom": -2.6}, {"order": "spins opposed in none of the Ni–Ni pairs at 2.91 Å and half at 8.27 Å", "energy_meV_per_magnetic_atom": -1.0}, {"order": "parallel spins", "energy_meV_per_magnetic_atom": 0}, {"order": "the ground state's order (spins opposed in 2/3 of the Ni–Ni pairs at 2.91 Å and 1/3 at 8.27 Å)", "energy_meV_per_magnetic_atom": 0.2}]}, "measured": ["The measured magnetic order is antiferromagnetic, down to 2 K, by magnetic susceptibility, on a powder (Yoshida et al., arXiv:cond-mat/0512524, 2005).", "A real order can be non-collinear, or repeat over a longer distance than any of the few arrangements that are calculated."], "ground_state": {"method": "r²SCAN", "program": "dft", "energy_above_hull_meV_per_atom": 34}, "notes_on_the_results": {"notes": ["By their coarse meshes of k-points, the list's energies can be several meV off.", "The runs in the list of orders had another structure, spin state or filling of the orbitals than the ground state, so their energies don't measure the coupling of its spins.", "The crystal's relaxation began in space group R-3m with 5 atoms in the primitive cell, and didn't keep that symmetry.", "Another structure of this formula, in space group C2/m too, with much the same sites but 5% larger in volume, lies 25 meV per atom below the crystal.", "The magnetic order is undecided, since the lowest states are too close to rank with confidence. One of them has a net moment of 0.9 μB per formula unit, and the values are for another. Spins are opposed in all of the Ni–Ni pairs at 2.89 Å and in none at 2.92 Å.", "This is the lowest state found from 13 collinear starts. The list's distances and energies, per Ni, are from rougher runs with fewer k-points, on the structure to which parallel spins first relaxed. With the two compared states relaxed and with the full k-points, this state lies 0.5 meV per Ni below parallel spins. The order that is lowest in the list ends 36 meV per Ni above this one. The list leaves out further states, from +3.4 up.", "Parallel spins gain 30 meV per Ni on leaving the crystal's symmetry, under which the electrons share a degenerate level's orbitals equally. That comes from filling some of those orbitals rather than others, together with the distortion, and mostly from the filling if the atoms hardly move. The comparison of the orders allows for it."]}}